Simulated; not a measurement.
{"material": "Ni₃Sn₄ on 6H-SiC(000-1)", "family": "contacts to silicon carbide", "design": {"semiconductor": "6H-SiC", "face": "(000-1)", "contact": "Ni3Sn4"}, "name": "Ni₃Sn₄ on 6H-SiC(000-1)", "semiconductor": "6H-SiC", "semiconductor_face": "(000-1)", "contact": "Ni3Sn4", "contact_structure": "relaxed from COD 2106093", "contact_space_group": "C2/m", "spin": "none, so any magnetic order is left out", "terminating_element": null, "segregated_element": null, "method": "Periodic cells of alternating semiconductor and contact, each with two interfaces and its own orientation of the contact, which takes the strain. The learned potential PET-MAD chose each cell's endings and arrangement. Our DFT code then relaxed all but the semiconductor's middle in r²SCAN (PAW, 480 eV). A barrier joins r²SCAN's Fermi level to the bulk's HSE06 band edges through the electrostatic potential in that middle, with spin–orbit coupling in the valence edge. It is the named face's, and the interface energy is the mean of that face's and the opposite one's. The interface energy is against the bulk semiconductor and the strained contact, whose strain energy is the learned potential's, at the chemical potentials given, which are in the middle of any range that is left free, and against the pure element for any added atoms. That with no reservoir has each cell at the potentials that favour it least, of those that the two crystals allow. A relaxation has settled once its forces are under 0.12 eV/Å and the next step promises under 0.03 eV, or once they are under 0.35 eV/Å and two steps have gained under 0.03 eV.", "check_against_measurements": {"summary": "This method failed its comparison with measurements on such contacts. Against 8 published barriers of cleanly laid or reacted contacts on bare 6H-SiC, it was 0.39 eV off (root mean square), and 0.18 eV too high on average. Seven more, on oxygen-covered 3C-SiC, were 0.71 eV too low. Over all 15, the difference between two contacts was 0.51 eV off, which is worse than the 0.41 eV of predicting none, and had the right sign in only 12 of 23 pairs that differ by 0.2 eV or more. Most compounds, and interface energies, are unchecked. The calculated gaps are 0.11 to 0.14 eV under the measured ones in Hara's thesis (Kyoto University). So these values are this method's, and aren't known to be a real contact's.", "properties": {}}, "notes": ["on this polar face the barrier is rough, as the potential's slope in the semiconductor's middle is followed in a straight line to the face", "every interface is clean and at 0 K; the search lets the outer 3 to 4 Å of each crystal mix, which for a reactive metal can take up most or all of the contact, as that may be only 11 Å thick", "the search is short and can miss the lowest arrangement, and the barriers have no image lowering or band bending", "the k-mesh is shifted to leave out the zone's centre, so states at a band's very edge aren't sampled; a negative barrier means that the Fermi level lies in the band, and its size is rough", "VASP supplied the band edges' small steps from the k-mesh to the true extrema, and the spin–orbit shift", "the search could add or remove outer atoms, so the element that meets the contact needn't be the one that usually ends this face"], "electron_barrier_eV": 1.42, "hole_barrier_eV": 1.49, "hse06_band_gap_eV": 2.91, "interface_energy_J_per_m2": 1.62, "interface_energy_with_no_reservoir_J_per_m2": 2.15, "values_are": "means over the cells", "cells_without_a_result": 0, "barrier_standard_error_eV": 0.19, "barrier_standard_error_is": "from the 0.27 eV by which such a contact's cells usually scatter", "chemical_potentials_against_the_elements_eV": {"Si": -0.36, "C": -0.36, "Ni": -0.29, "Sn": -0.21}, "cells": [{"contact_face": "(100)", "contact_strains_percent": [2.4, 1.1], "area_angstrom2": 65.6, "formula": "C64Ni25Si72Sn24", "electron_barrier_eV": 1.49, "hole_barrier_eV": 1.41, "interface_energy_J_per_m2": 1.57, "rough_electron_barrier_at_the_opposite_face_eV": 0.86, "k_mesh": [6, 2, 1], "largest_force_eV_per_angstrom": 0.112, "relaxation_settled": true, "thickest_mixed_layer_angstrom": 0.4, "contact_atoms": 49, "contact_atoms_over_3.6_angstrom_from_the_semiconductors": 28, "structure_from_the_learned_potential": {"lattice_angstrom": [[4.615, 2.664, 0.0], [-6.153, 10.658, 0.0], [-1.579, 4.814, 35.102]], "species": ["Ni", "Ni", "Ni", "Sn", "Sn", "Sn", "Sn", "Sn", "Sn", "Ni", "Ni", "Ni", "Ni", "Si", "Ni", "Ni", "Si", "Si", "Si", "Si", "Si", "Si", "Si", "Si", "C", "C", "C", "C", "C", "C", "C", "C", "Si", "Si", "Si", "Si", "Si", "Si", "Si", "Si", "C", "C", "C", "C", "C", "C", "C", "C", "Si", "Si", "Si", "Si", "Si", "Si", "Si", "Si", "C", "C", "C", "C", "C", "C", "C", "C", "Si", "Si", "Si", "Si", "Si", "Si", "Si", "Si", "C", "C", "C", "C", "C", "C", "C", "C", "Si", "Si", "Si", "Si", "Si", "Si", "Si", "Si", "C", "C", "C", "C", "C", "C", "C", "C", "Si", "Si", "Si", "Si", "Si", "Si", "Si", "Si", "C", "C", "C", "C", "C", "C", "C", "C", "Si", "Si", "Si", "Si", "Si", "Si", "Si", "Si", "C", "C", "C", "C", "C", "C", "C", "C", "Si", "Si", "Si", "Si", "Si", "Si", "Si", "Si", "C", "C", "C", "C", "C", "C", "C", "C", "Si", "Si", "Si", "Si", "Si", "Ni", "Si", "Si", "Ni", "Ni", "Ni", "Ni", "Ni", "Ni", "Sn", "Sn", "Sn", "Sn", "Sn", "Sn", "Ni", "Ni", "Ni", "Sn", "Sn", "Sn", "Sn", "Sn", "Sn", "Ni", "Ni", "Ni", "Ni", "Ni", "Ni", "Sn", "Sn", "Sn", "Sn", "Sn", "Sn"], "cartesian_positions_angstrom": [[-3.061, 8.902, -15.161], [1.05, 1.707, -15.186], [-1.071, 5.397, -15.171], [-1.263, 2.83, -14.647], [-3.228, 6.47, -14.202], [-5.258, 9.966, -14.216], [0.112, 6.378, -13.117], [2.488, 2.247, -13.125], [-1.869, 9.598, -13.085], [-0.06, 1.424, -12.749], [-1.872, 4.577, -12.75], [-4.062, 8.327, -12.574], [1.954, 4.688, -12.562], [0.031, 3.574, -12.252], [0.224, 8.616, -11.915], [-1.663, 11.901, -11.924], [-3.076, 7.17, -10.478], [-4.56, 9.742, -10.481], [-0.021, 1.706, -10.456], [-1.609, 4.461, -10.456], [-1.517, 9.783, -10.362], [1.555, 4.453, -10.355], [-0.004, 7.079, -10.313], [3.05, 1.79, -10.313], [-0.028, 3.538, -9.809], [-4.616, 11.519, -9.795], [-1.565, 6.234, -9.794], [0.018, 8.901, -9.759], [-1.515, 11.554, -9.762], [-3.044, 8.903, -9.754], [1.528, 6.212, -9.719], [3.064, 3.55, -9.718], [-0.014, 3.546, -7.89], [-4.617, 11.539, -7.884], [-1.548, 6.222, -7.884], [-3.064, 8.891, -7.863], [0.013, 8.886, -7.863], [-1.53, 11.558, -7.864], [1.537, 6.216, -7.842], [3.073, 3.554, -7.842], [-4.607, 7.999, -7.258], [-0.011, 5.325, -7.262], [1.527, 2.659, -7.262], [-1.529, 7.997, -7.256], [-3.071, 10.667, -7.257], [-3.075, 5.334, -7.246], [-6.15, 10.659, -7.246], [3.075, 5.329, -7.239], [-4.611, 7.996, -5.35], [-3.075, 10.662, -5.352], [-3.075, 5.332, -5.347], [-1.534, 7.994, -5.352], [-1.536, 2.666, -5.345], [-0.004, 5.326, -5.356], [0.003, 0.001, -5.347], [1.533, 2.663, -5.356], [-1.536, 11.546, -4.723], [1.54, 0.889, -4.723], [0.001, 8.884, -4.723], [-3.074, 8.884, -4.726], [1.535, 6.217, -4.725], [-1.537, 6.218, -4.722], [3.075, 3.55, -4.725], [0.0, 3.553, -4.721], [-1.538, 11.546, -2.831], [1.538, 0.888, -2.831], [0.0, 8.882, -2.831], [-3.077, 8.882, -2.831], [1.538, 6.217, -2.831], [-1.538, 6.217, -2.831], [3.077, 3.553, -2.831], [0.0, 3.553, -2.831], [-3.077, 12.434, -2.204], [0.0, 1.776, -2.204], [-1.538, 9.77, -2.204], [-4.615, 9.77, -2.204], [0.0, 7.105, -2.204], [-3.077, 7.105, -2.204], [1.538, 4.441, -2.204], [-1.538, 4.441, -2.204], [-3.077, 12.434, -0.317], [0.0, 1.776, -0.317], [-1.538, 9.77, -0.317], [-4.615, 9.77, -0.317], [0.0, 7.105, -0.317], [-3.077, 7.105, -0.317], [1.538, 4.441, -0.317], [-1.538, 4.441, -0.317], [-4.615, 7.993, 0.307], [-3.077, 10.658, 0.307], [-3.077, 5.329, 0.307], [-1.538, 7.993, 0.307], [-1.538, 2.664, 0.307], [0.0, 5.329, 0.307], [0.0, 0.0, 0.307], [1.538, 2.664, 0.307], [-4.615, 7.993, 2.2], [-3.077, 10.658, 2.2], [-3.077, 5.329, 2.2], [-1.538, 7.993, 2.2], [-1.538, 2.664, 2.2], [0.0, 5.329, 2.2], [0.0, 0.0, 2.2], [1.538, 2.664, 2.2], [-3.077, 12.434, 2.831], [0.0, 1.776, 2.831], [-1.538, 9.77, 2.831], [-4.615, 9.77, 2.831], [0.0, 7.105, 2.831], [-3.077, 7.105, 2.831], [1.538, 4.441, 2.831], [-1.538, 4.441, 2.831], [-3.078, 12.436, 4.711], [-0.001, 1.772, 4.717], [-1.541, 9.769, 4.721], [-4.617, 9.767, 4.716], [0.008, 7.105, 4.728], [-3.084, 7.104, 4.72], [1.542, 4.436, 4.724], [-1.537, 4.433, 4.722], [-1.544, 11.544, 5.334], [1.542, 0.888, 5.32], [-0.01, 8.882, 5.373], [-3.075, 8.875, 5.352], [1.546, 6.205, 5.377], [-1.537, 6.219, 5.33], [3.076, 3.553, 5.346], [0.001, 3.549, 5.354], [-1.544, 6.214, 7.201], [1.522, 0.873, 7.204], [0.014, 3.543, 7.245], [-3.085, 8.882, 7.243], [-1.561, 11.571, 7.23], [3.101, 3.531, 7.248], [-0.024, 8.888, 7.285], [1.55, 6.196, 7.29], [1.53, 7.992, 7.82], [-6.14, 10.66, 7.828], [-3.084, 10.662, 7.828], [1.56, 2.651, 7.843], [-0.02, 10.676, 7.863], [-0.015, 5.32, 7.867], [-1.56, 7.977, 7.91], [-1.508, 2.645, 7.911], [-4.798, 8.61, 9.647], [-2.842, 5.461, 9.668], [-3.397, 10.516, 9.7], [-0.362, 5.416, 9.728], [-1.019, 2.265, 9.72], [0.347, 0.267, 9.759], [1.408, 2.419, 9.725], [-1.635, 7.592, 9.79], [0.285, 7.194, 10.992], [-1.68, 10.698, 11.107], [0.131, 3.787, 11.112], [2.605, 3.627, 11.158], [-3.967, 11.811, 11.492], [-1.862, 8.283, 11.872], [0.492, 9.613, 11.914], [2.315, 6.057, 11.977], [-1.57, 13.022, 12.173], [-0.72, 6.449, 13.275], [1.349, 2.926, 13.35], [-2.824, 10.131, 13.355], [-0.903, 4.02, 14.045], [-2.954, 7.595, 14.112], [-4.987, 11.141, 14.21], [-0.601, 11.304, 14.986], [3.516, 4.215, 14.948], [1.452, 7.756, 14.942], [-3.636, 11.938, 16.163], [0.444, 4.789, 16.079], [-1.604, 8.344, 16.096], [-5.963, 10.596, 16.681], [-1.861, 3.465, 16.628], [-3.908, 7.017, 16.632], [-1.643, 10.706, 17.439], [2.463, 3.618, 17.419], [0.412, 7.129, 17.398], [-3.949, 9.382, 17.914], [0.165, 2.292, 17.944], [-1.883, 5.795, 17.891], [-2.359, 12.683, 19.117], [1.748, 5.544, 19.095], [-0.413, 9.03, 19.041]]}, "structure_relaxed_in_r2scan": {"lattice_angstrom": [[4.615, 2.664, 0.0], [-6.153, 10.658, 0.0], [-1.554, 4.843, 35.131]], "species": ["Ni", "Ni", "Ni", "Sn", "Sn", "Sn", "Sn", "Sn", "Sn", "Ni", "Ni", "Ni", "Ni", "Si", "Ni", "Ni", "Si", "Si", "Si", "Si", "Si", "Si", "Si", "Si", "C", "C", "C", "C", "C", "C", "C", "C", "Si", "Si", "Si", "Si", "Si", "Si", "Si", "Si", "C", "C", "C", "C", "C", "C", "C", "C", "Si", "Si", "Si", "Si", "Si", "Si", "Si", "Si", "C", "C", "C", "C", "C", "C", "C", "C", "Si", "Si", "Si", "Si", "Si", "Si", "Si", "Si", "C", "C", "C", "C", "C", "C", "C", "C", "Si", "Si", "Si", "Si", "Si", "Si", "Si", "Si", "C", "C", "C", "C", "C", "C", "C", "C", "Si", "Si", "Si", "Si", "Si", "Si", "Si", "Si", "C", "C", "C", "C", "C", "C", "C", "C", "Si", "Si", "Si", "Si", "Si", "Si", "Si", "Si", "C", "C", "C", "C", "C", "C", "C", "C", "Si", "Si", "Si", "Si", "Si", "Si", "Si", "Si", "C", "C", "C", "C", "C", "C", "C", "C", "Si", "Si", "Si", "Si", "Si", "Ni", "Si", "Si", "Ni", "Ni", "Ni", "Ni", "Ni", "Ni", "Sn", "Sn", "Sn", "Sn", "Sn", "Sn", "Ni", "Ni", "Ni", "Sn", "Sn", "Sn", "Sn", "Sn", "Sn", "Ni", "Ni", "Ni", "Ni", "Ni", "Ni", "Sn", "Sn", "Sn", "Sn", "Sn", "Sn"], "cartesian_positions_angstrom": [[-3.065, 8.894, -15.171], [1.043, 1.692, -15.207], [-1.086, 5.387, -15.187], [-1.286, 2.809, -14.661], [-3.243, 6.467, -14.224], [-5.263, 9.948, -14.245], [0.112, 6.363, -13.126], [2.479, 2.252, -13.137], [-1.869, 9.594, -13.081], [-0.057, 1.425, -12.757], [-1.87, 4.574, -12.754], [-4.045, 8.336, -12.549], [1.952, 4.685, -12.567], [0.024, 3.569, -12.292], [0.219, 8.61, -11.909], [-1.67, 11.902, -11.926], [-3.081, 7.189, -10.476], [-4.547, 9.727, -10.479], [-0.009, 1.691, -10.487], [-1.617, 4.478, -10.485], [-1.532, 9.773, -10.362], [1.559, 4.455, -10.37], [-0.008, 7.086, -10.308], [3.054, 1.783, -10.313], [-0.026, 3.539, -9.815], [-4.609, 11.509, -9.788], [-1.57, 6.243, -9.786], [0.017, 8.906, -9.757], [-1.511, 11.549, -9.761], [-3.043, 8.903, -9.713], [1.527, 6.216, -9.725], [3.067, 3.547, -9.725], [-0.01, 3.548, -7.905], [-4.612, 11.535, -7.887], [-1.548, 6.226, -7.885], [-3.062, 8.892, -7.848], [0.014, 8.887, -7.863], [-1.528, 11.557, -7.866], [1.538, 6.216, -7.852], [3.074, 3.555, -7.853], [-4.608, 7.999, -7.245], [-0.01, 5.325, -7.26], [1.529, 2.66, -7.26], [-1.526, 7.997, -7.24], [-3.068, 10.669, -7.241], [-3.074, 5.333, -7.241], [-6.15, 10.66, -7.243], [3.078, 5.331, -7.242], [-4.614, 7.995, -5.348], [-3.075, 10.663, -5.349], [-3.075, 5.331, -5.348], [-1.534, 7.993, -5.349], [-1.536, 2.666, -5.35], [-0.004, 5.326, -5.358], [0.002, 0.001, -5.349], [1.533, 2.663, -5.358], [-1.537, 11.548, -4.718], [1.538, 0.89, -4.72], [0.002, 8.883, -4.718], [-3.075, 8.883, -4.722], [1.536, 6.216, -4.725], [-1.537, 6.217, -4.719], [3.075, 3.552, -4.725], [-0.0, 3.553, -4.721], [-1.538, 11.546, -2.831], [1.538, 0.888, -2.831], [0.0, 8.882, -2.831], [-3.077, 8.882, -2.831], [1.538, 6.217, -2.831], [-1.538, 6.217, -2.831], [3.077, 3.553, -2.831], [0.0, 3.553, -2.831], [-3.077, 12.434, -2.204], [0.0, 1.776, -2.204], [-1.538, 9.77, -2.204], [-4.615, 9.77, -2.204], [0.0, 7.105, -2.204], [-3.077, 7.105, -2.204], [1.538, 4.441, -2.204], [-1.538, 4.441, -2.204], [-3.077, 12.434, -0.317], [0.0, 1.776, -0.317], [-1.538, 9.77, -0.317], [-4.615, 9.77, -0.317], [0.0, 7.105, -0.317], [-3.077, 7.105, -0.317], [1.538, 4.441, -0.317], [-1.538, 4.441, -0.317], [-4.615, 7.993, 0.307], [-3.077, 10.658, 0.307], [-3.077, 5.329, 0.307], [-1.538, 7.993, 0.307], [-1.538, 2.664, 0.307], [0.0, 5.329, 0.307], [0.0, 0.0, 0.307], [1.538, 2.664, 0.307], [-4.615, 7.993, 2.2], [-3.077, 10.658, 2.2], [-3.077, 5.329, 2.2], [-1.538, 7.993, 2.2], [-1.538, 2.664, 2.2], [0.0, 5.329, 2.2], [0.0, 0.0, 2.2], [1.538, 2.664, 2.2], [-3.077, 12.434, 2.831], [0.0, 1.776, 2.831], [-1.538, 9.77, 2.831], [-4.615, 9.77, 2.831], [0.0, 7.105, 2.831], [-3.077, 7.105, 2.831], [1.538, 4.441, 2.831], [-1.538, 4.441, 2.831], [-3.074, 12.436, 4.712], [-0.0, 1.773, 4.716], [-1.539, 9.769, 4.725], [-4.618, 9.77, 4.718], [0.007, 7.106, 4.733], [-3.086, 7.104, 4.725], [1.54, 4.438, 4.725], [-1.54, 4.432, 4.726], [-1.541, 11.544, 5.333], [1.544, 0.893, 5.311], [-0.01, 8.882, 5.375], [-3.076, 8.876, 5.346], [1.543, 6.206, 5.376], [-1.539, 6.218, 5.327], [3.075, 3.554, 5.335], [0.0, 3.549, 5.35], [-1.547, 6.21, 7.195], [1.525, 0.875, 7.195], [0.009, 3.54, 7.242], [-3.089, 8.882, 7.238], [-1.56, 11.568, 7.231], [3.1, 3.53, 7.232], [-0.026, 8.884, 7.293], [1.544, 6.193, 7.292], [1.534, 7.988, 7.822], [-6.139, 10.664, 7.801], [-3.088, 10.666, 7.82], [1.56, 2.653, 7.833], [-0.021, 10.674, 7.867], [-0.022, 5.316, 7.868], [-1.567, 7.971, 7.906], [-1.512, 2.637, 7.903], [-4.766, 8.602, 9.658], [-2.848, 5.462, 9.674], [-3.378, 10.502, 9.685], [-0.321, 5.421, 9.735], [-1.035, 2.226, 9.698], [0.375, 0.289, 9.734], [1.421, 2.421, 9.7], [-1.644, 7.604, 9.785], [0.265, 7.203, 10.971], [-1.668, 10.677, 11.103], [0.091, 3.719, 11.068], [2.57, 3.639, 11.165], [-3.969, 11.819, 11.467], [-1.863, 8.249, 11.897], [0.486, 9.596, 11.928], [2.291, 6.074, 11.979], [-1.565, 13.022, 12.15], [-0.691, 6.472, 13.305], [1.337, 2.924, 13.344], [-2.825, 10.132, 13.331], [-0.91, 4.037, 14.066], [-2.953, 7.612, 14.12], [-4.993, 11.134, 14.221], [-0.632, 11.307, 14.994], [3.495, 4.206, 14.946], [1.441, 7.751, 14.963], [-3.623, 11.947, 16.171], [0.457, 4.812, 16.09], [-1.603, 8.363, 16.11], [-5.967, 10.622, 16.667], [-1.843, 3.46, 16.615], [-3.907, 7.034, 16.586], [-1.624, 10.714, 17.488], [2.472, 3.622, 17.479], [0.416, 7.158, 17.439], [-3.948, 9.402, 17.904], [0.18, 2.307, 17.95], [-1.879, 5.804, 17.885], [-2.333, 12.697, 19.137], [1.767, 5.571, 19.108], [-0.391, 9.054, 19.076]]}}, {"contact_face": "(201)", "contact_strains_percent": [2.3, -1.0], "area_angstrom2": 73.8, "formula": "C72Ni30Si80Sn33", "electron_barrier_eV": 1.34, "hole_barrier_eV": 1.57, "interface_energy_J_per_m2": 1.67, "rough_electron_barrier_at_the_opposite_face_eV": 1.08, "k_mesh": [4, 4, 1], "largest_force_eV_per_angstrom": 0.095, "relaxation_settled": true, "thickest_mixed_layer_angstrom": 0.0, "contact_atoms": 63, "contact_atoms_over_3.6_angstrom_from_the_semiconductors": 39, "structure_from_the_learned_potential": {"lattice_angstrom": [[6.153, 5.329, 0.0], [-4.615, 7.993, 0.0], [-1.052, -3.431, 36.8]], "species": ["Sn", "Sn", "Ni", "Ni", "Sn", "Sn", "Sn", "Sn", "Ni", "Ni", "Sn", "Sn", "Ni", "Ni", "Ni", "Si", "Si", "Si", "Si", "Si", "Si", "Si", "Si", "Si", "C", "C", "C", "C", "C", "C", "C", "C", "C", "Si", "Si", "Si", "Si", "Si", "Si", "Si", "Si", "Si", "C", "C", "C", "C", "C", "C", "C", "C", "C", "Si", "Si", "Si", "Si", "Si", "Si", "Si", "Si", "Si", "C", "C", "C", "C", "C", "C", "C", "C", "C", "Si", "Si", "Si", "Si", "Si", "Si", "Si", "Si", "Si", "C", "C", "C", "C", "C", "C", "C", "C", "C", "Si", "Si", "Si", "Si", "Si", "Si", "Si", "Si", "Si", "C", "C", "C", "C", "C", "C", "C", "C", "C", "Si", "Si", "Si", "Si", "Si", "Si", "Si", "Si", "Si", "C", "C", "C", "C", "C", "C", "C", "C", "C", "Si", "Si", "Si", "Si", "Si", "Si", "Si", "Si", "Si", "C", "C", "C", "C", "C", "C", "C", "C", "C", "Si", "Si", "Si", "Si", "Si", "Si", "Si", "Si", "Si", "C", "C", "C", "C", "C", "C", "C", "C", "C", "Si", "Si", "Si", "Si", "Si", "Si", "Si", "Si", "Sn", "Ni", "Ni", "Ni", "Ni", "Ni", "Sn", "Sn", "Ni", "Ni", "Sn", "Sn", "Sn", "Sn", "Ni", "Ni", "Sn", "Sn", "Ni", "Ni", "Sn", "Sn", "Ni", "Ni", "Sn", "Sn", "Sn", "Sn", "Ni", "Ni", "Sn", "Sn", "Ni", "Ni", "Sn", "Sn", "Ni", "Ni", "Sn", "Sn", "Sn", "Sn", "Ni", "Ni", "Sn", "Sn", "Ni", "Ni"], "cartesian_positions_angstrom": [[1.883, 8.075, -14.916], [-1.187, 5.402, -14.811], [-0.876, 8.029, -14.536], [2.265, 10.719, -14.527], [-0.724, 1.888, -13.46], [2.239, 4.561, -13.449], [-3.179, 7.654, -13.247], [-0.299, 10.184, -13.186], [4.695, 4.791, -13.022], [2.974, 6.969, -12.807], [0.348, 6.846, -12.679], [3.357, 9.455, -12.639], [1.638, 2.164, -12.495], [-0.072, 4.234, -12.388], [1.682, 11.246, -11.895], [4.61, 4.491, -10.588], [3.065, 7.089, -10.51], [-1.615, 9.818, -10.495], [0.088, 1.824, -10.452], [1.452, 4.45, -10.425], [-3.071, 7.08, -10.354], [-1.477, 4.429, -10.319], [1.545, 9.748, -10.267], [-0.01, 7.122, -10.247], [4.654, 6.249, -9.874], [3.064, 3.603, -9.866], [-0.046, 8.919, -9.785], [1.51, 11.563, -9.767], [-3.062, 8.856, -9.76], [1.541, 6.217, -9.742], [3.09, 8.852, -9.732], [-1.546, 6.209, -9.727], [0.011, 3.53, -9.669], [4.629, 6.226, -7.937], [3.079, 3.572, -7.932], [-3.073, 8.88, -7.864], [1.529, 11.553, -7.869], [1.546, 6.213, -7.862], [-0.02, 8.898, -7.865], [3.081, 8.865, -7.849], [-1.545, 6.21, -7.829], [0.007, 3.543, -7.81], [3.095, 5.336, -7.278], [6.15, 5.335, -7.266], [-0.012, 10.673, -7.269], [1.562, 2.665, -7.256], [1.524, 7.997, -7.254], [3.065, 10.653, -7.246], [-1.54, 7.993, -7.242], [4.616, 7.978, -7.238], [0.003, 5.329, -7.23], [3.072, 10.656, -5.345], [-1.538, 7.995, -5.344], [-0.004, 10.665, -5.358], [4.615, 7.985, -5.346], [0.004, 5.33, -5.338], [1.534, 7.995, -5.351], [-0.002, 0.004, -5.358], [1.551, 2.666, -5.353], [3.086, 5.33, -5.367], [1.536, 11.549, -4.726], [-3.077, 8.882, -4.724], [3.08, 3.558, -4.724], [3.076, 8.88, -4.722], [-1.54, 6.217, -4.719], [-0.002, 8.887, -4.724], [4.616, 6.213, -4.721], [0.004, 3.549, -4.723], [1.545, 6.218, -4.725], [1.538, 11.546, -2.831], [-3.077, 8.882, -2.831], [3.077, 3.553, -2.831], [3.077, 8.882, -2.831], [-1.538, 6.217, -2.831], [0.0, 8.882, -2.831], [4.615, 6.217, -2.831], [0.0, 3.553, -2.831], [1.538, 6.217, -2.831], [4.615, 4.441, -2.204], [0.0, 1.776, -2.204], [1.538, 4.441, -2.204], [1.538, 9.77, -2.204], [-3.077, 7.105, -2.204], [-1.538, 9.77, -2.204], [3.077, 7.105, -2.204], [-1.538, 4.441, -2.204], [0.0, 7.105, -2.204], [4.615, 4.441, -0.317], [0.0, 1.776, -0.317], [1.538, 4.441, -0.317], [1.538, 9.77, -0.317], [-3.077, 7.105, -0.317], [-1.538, 9.77, -0.317], [3.077, 7.105, -0.317], [-1.538, 4.441, -0.317], [0.0, 7.105, -0.317], [3.077, 10.658, 0.307], [-1.538, 7.993, 0.307], [0.0, 10.658, 0.307], [4.615, 7.993, 0.307], [0.0, 5.329, 0.307], [1.538, 7.993, 0.307], [0.0, 0.0, 0.307], [1.538, 2.664, 0.307], [3.077, 5.329, 0.307], [3.077, 10.658, 2.2], [-1.538, 7.993, 2.2], [0.0, 10.658, 2.2], [4.615, 7.993, 2.2], [0.0, 5.329, 2.2], [1.538, 7.993, 2.2], [0.0, 0.0, 2.2], [1.538, 2.664, 2.2], [3.077, 5.329, 2.2], [4.615, 4.441, 2.831], [0.0, 1.776, 2.831], [1.538, 4.441, 2.831], [1.538, 9.77, 2.831], [-3.077, 7.105, 2.831], [-1.538, 9.77, 2.831], [3.077, 7.105, 2.831], [-1.538, 4.441, 2.831], [0.0, 7.105, 2.831], [4.618, 4.423, 4.714], [0.008, 1.784, 4.708], [1.548, 4.437, 4.725], [1.523, 9.762, 4.729], [-3.079, 7.103, 4.724], [-1.533, 9.769, 4.738], [3.067, 7.097, 4.692], [-1.536, 4.444, 4.71], [-0.005, 7.115, 4.739], [1.542, 11.531, 5.365], [-3.073, 8.882, 5.345], [3.087, 3.546, 5.382], [3.073, 8.87, 5.301], [-1.541, 6.217, 5.356], [-0.009, 8.887, 5.433], [4.611, 6.212, 5.272], [0.002, 3.566, 5.342], [1.535, 6.216, 5.35], [4.612, 6.206, 7.115], [3.083, 8.847, 7.159], [1.554, 11.531, 7.267], [-3.082, 8.901, 7.239], [1.53, 6.212, 7.24], [0.014, 3.572, 7.234], [-1.539, 6.215, 7.249], [3.082, 3.548, 7.303], [-0.022, 8.895, 7.395], [-0.021, 0.019, 7.759], [-1.52, 2.636, 7.75], [3.112, 10.584, 7.836], [3.089, 5.35, 7.819], [1.519, 2.679, 7.845], [1.555, 7.975, 7.873], [0.0, 5.349, 7.904], [-1.603, 7.973, 7.948], [0.029, 10.706, 8.014], [5.891, 5.546, 9.594], [3.144, 10.19, 9.704], [4.516, 7.716, 9.599], [3.342, 5.515, 9.672], [2.048, 7.97, 9.691], [-0.182, 5.657, 9.806], [-1.777, 7.585, 9.887], [0.179, 11.166, 9.969], [1.235, 2.542, 10.063], [-3.898, 6.659, 10.739], [-1.183, 9.595, 10.923], [1.771, 6.224, 11.099], [-0.956, 3.883, 11.046], [2.989, 3.987, 11.243], [0.444, 8.11, 12.0], [-2.608, 5.35, 12.33], [0.71, 10.69, 12.275], [-2.224, 7.872, 12.314], [3.986, 7.187, 12.726], [0.899, 4.575, 12.874], [1.394, 13.058, 13.103], [-1.677, 10.348, 13.323], [-1.388, 4.072, 14.024], [1.593, 6.869, 13.947], [1.869, 9.447, 14.384], [-1.076, 6.84, 14.416], [-2.865, 8.624, 14.789], [0.219, 11.319, 14.824], [0.081, 2.424, 15.308], [3.153, 5.139, 15.288], [3.516, 7.726, 15.53], [0.481, 5.074, 15.547], [-4.082, 6.943, 16.338], [-1.011, 9.605, 16.387], [-1.997, 4.747, 16.616], [1.088, 7.403, 16.652], [1.168, 1.29, 17.438], [4.245, 3.952, 17.442], [4.622, 6.559, 17.665], [1.559, 3.896, 17.663], [-0.154, 5.712, 18.17], [2.922, 8.388, 18.165], [-1.864, 7.529, 18.725], [1.205, 10.2, 18.725], [1.599, 12.804, 18.969], [-1.479, 10.135, 19.024], [-1.376, 4.003, 19.68], [1.7, 6.692, 19.7], [0.692, 1.79, 20.08], [3.788, 4.472, 20.076], [-0.775, 6.367, 20.804], [2.317, 9.057, 20.782], [-3.47, 6.316, 21.084], [-0.391, 8.949, 21.124], [2.545, 2.76, 21.656], [5.618, 5.416, 21.715]]}, "structure_relaxed_in_r2scan": {"lattice_angstrom": [[6.153, 5.329, 0.0], [-4.615, 7.993, 0.0], [-1.045, -3.427, 36.833]], "species": ["Sn", "Sn", "Ni", "Ni", "Sn", "Sn", "Sn", "Sn", "Ni", "Ni", "Sn", "Sn", "Ni", "Ni", "Ni", "Si", "Si", "Si", "Si", "Si", "Si", "Si", "Si", "Si", "C", "C", "C", "C", "C", "C", "C", "C", "C", "Si", "Si", "Si", "Si", "Si", "Si", "Si", "Si", "Si", "C", "C", "C", "C", "C", "C", "C", "C", "C", "Si", "Si", "Si", "Si", "Si", "Si", "Si", "Si", "Si", "C", "C", "C", "C", "C", "C", "C", "C", "C", "Si", "Si", "Si", "Si", "Si", "Si", "Si", "Si", "Si", "C", "C", "C", "C", "C", "C", "C", "C", "C", "Si", "Si", "Si", "Si", "Si", "Si", "Si", "Si", "Si", "C", "C", "C", "C", "C", "C", "C", "C", "C", "Si", "Si", "Si", "Si", "Si", "Si", "Si", "Si", "Si", "C", "C", "C", "C", "C", "C", "C", "C", "C", "Si", "Si", "Si", "Si", "Si", "Si", "Si", "Si", "Si", "C", "C", "C", "C", "C", "C", "C", "C", "C", "Si", "Si", "Si", "Si", "Si", "Si", "Si", "Si", "Si", "C", "C", "C", "C", "C", "C", "C", "C", "C", "Si", "Si", "Si", "Si", "Si", "Si", "Si", "Si", "Sn", "Ni", "Ni", "Ni", "Ni", "Ni", "Sn", "Sn", "Ni", "Ni", "Sn", "Sn", "Sn", "Sn", "Ni", "Ni", "Sn", "Sn", "Ni", "Ni", "Sn", "Sn", "Ni", "Ni", "Sn", "Sn", "Sn", "Sn", "Ni", "Ni", "Sn", "Sn", "Ni", "Ni", "Sn", "Sn", "Ni", "Ni", "Sn", "Sn", "Sn", "Sn", "Ni", "Ni", "Sn", "Sn", "Ni", "Ni"], "cartesian_positions_angstrom": [[1.895, 8.101, -14.92], [-1.219, 5.409, -14.831], [-0.906, 8.073, -14.542], [2.265, 10.737, -14.565], [-0.73, 1.894, -13.469], [2.224, 4.558, -13.468], [-3.205, 7.676, -13.27], [-0.31, 10.224, -13.204], [4.663, 4.82, -12.988], [2.979, 6.959, -12.808], [0.329, 6.863, -12.719], [3.33, 9.482, -12.644], [1.574, 2.208, -12.417], [-0.113, 4.277, -12.452], [1.678, 11.286, -11.884], [4.599, 4.498, -10.57], [3.069, 7.085, -10.509], [-1.611, 9.813, -10.481], [0.091, 1.824, -10.435], [1.446, 4.422, -10.45], [-3.065, 7.074, -10.344], [-1.47, 4.425, -10.337], [1.556, 9.74, -10.288], [-0.003, 7.109, -10.275], [4.658, 6.25, -9.859], [3.07, 3.597, -9.852], [-0.036, 8.91, -9.782], [1.505, 11.558, -9.766], [-3.062, 8.845, -9.745], [1.544, 6.2, -9.756], [3.1, 8.846, -9.728], [-1.537, 6.199, -9.722], [0.011, 3.523, -9.652], [4.634, 6.225, -7.93], [3.082, 3.57, -7.93], [-3.068, 8.87, -7.86], [1.529, 11.548, -7.874], [1.55, 6.205, -7.879], [-0.014, 8.892, -7.871], [3.086, 8.859, -7.853], [-1.54, 6.204, -7.836], [0.007, 3.541, -7.809], [3.097, 5.333, -7.271], [6.153, 5.328, -7.255], [-0.008, 10.666, -7.261], [1.564, 2.66, -7.246], [1.529, 7.99, -7.253], [3.066, 10.65, -7.242], [-1.534, 7.986, -7.234], [4.619, 7.977, -7.225], [0.008, 5.327, -7.223], [3.073, 10.656, -5.348], [-1.536, 7.993, -5.344], [-0.004, 10.663, -5.36], [4.615, 7.984, -5.343], [0.004, 5.329, -5.34], [1.534, 7.992, -5.355], [-0.002, 0.0, -5.356], [1.552, 2.664, -5.352], [3.086, 5.329, -5.366], [1.536, 11.546, -4.722], [-3.077, 8.88, -4.72], [3.08, 3.557, -4.721], [3.076, 8.879, -4.719], [-1.539, 6.216, -4.716], [0.0, 8.886, -4.721], [4.617, 6.213, -4.716], [0.004, 3.548, -4.718], [1.545, 6.216, -4.721], [1.538, 11.546, -2.831], [-3.077, 8.882, -2.831], [3.077, 3.553, -2.831], [3.077, 8.882, -2.831], [-1.538, 6.217, -2.831], [0.0, 8.882, -2.831], [4.615, 6.217, -2.831], [0.0, 3.553, -2.831], [1.538, 6.217, -2.831], [4.615, 4.441, -2.204], [0.0, 1.776, -2.204], [1.538, 4.441, -2.204], [1.538, 9.77, -2.204], [-3.077, 7.105, -2.204], [-1.538, 9.77, -2.204], [3.077, 7.105, -2.204], [-1.538, 4.441, -2.204], [0.0, 7.105, -2.204], [4.615, 4.441, -0.317], [0.0, 1.776, -0.317], [1.538, 4.441, -0.317], [1.538, 9.77, -0.317], [-3.077, 7.105, -0.317], [-1.538, 9.77, -0.317], [3.077, 7.105, -0.317], [-1.538, 4.441, -0.317], [0.0, 7.105, -0.317], [3.077, 10.658, 0.307], [-1.538, 7.993, 0.307], [0.0, 10.658, 0.307], [4.615, 7.993, 0.307], [0.0, 5.329, 0.307], [1.538, 7.993, 0.307], [0.0, 0.0, 0.307], [1.538, 2.664, 0.307], [3.077, 5.329, 0.307], [3.077, 10.658, 2.2], [-1.538, 7.993, 2.2], [0.0, 10.658, 2.2], [4.615, 7.993, 2.2], [0.0, 5.329, 2.2], [1.538, 7.993, 2.2], [0.0, 0.0, 2.2], [1.538, 2.664, 2.2], [3.077, 5.329, 2.2], [4.615, 4.441, 2.831], [0.0, 1.776, 2.831], [1.538, 4.441, 2.831], [1.538, 9.77, 2.831], [-3.077, 7.105, 2.831], [-1.538, 9.77, 2.831], [3.077, 7.105, 2.831], [-1.538, 4.441, 2.831], [0.0, 7.105, 2.831], [4.617, 4.425, 4.716], [0.008, 1.785, 4.71], [1.546, 4.439, 4.728], [1.524, 9.762, 4.732], [-3.08, 7.105, 4.725], [-1.532, 9.769, 4.74], [3.065, 7.097, 4.694], [-1.536, 4.446, 4.712], [-0.004, 7.117, 4.742], [1.541, 11.531, 5.359], [-3.073, 8.883, 5.34], [3.088, 3.548, 5.377], [3.074, 8.869, 5.301], [-1.542, 6.221, 5.349], [-0.009, 8.888, 5.431], [4.609, 6.215, 5.268], [-0.001, 3.567, 5.338], [1.534, 6.217, 5.346], [4.609, 6.212, 7.108], [3.086, 8.851, 7.158], [1.551, 11.533, 7.262], [-3.086, 8.903, 7.234], [1.528, 6.214, 7.24], [0.013, 3.576, 7.234], [-1.538, 6.218, 7.242], [3.082, 3.554, 7.301], [-0.022, 8.895, 7.401], [-0.031, 0.021, 7.744], [-1.521, 2.637, 7.757], [3.111, 10.589, 7.824], [3.09, 5.357, 7.816], [1.52, 2.682, 7.832], [1.561, 7.976, 7.872], [-0.002, 5.352, 7.896], [-1.606, 7.978, 7.947], [0.029, 10.709, 8.021], [5.878, 5.538, 9.579], [3.12, 10.256, 9.695], [4.532, 7.727, 9.615], [3.333, 5.489, 9.672], [2.058, 7.991, 9.692], [-0.199, 5.651, 9.798], [-1.815, 7.562, 9.884], [0.188, 11.184, 9.975], [1.227, 2.537, 10.042], [-3.907, 6.693, 10.756], [-1.19, 9.569, 10.901], [1.743, 6.202, 11.079], [-0.937, 3.9, 11.057], [2.956, 3.938, 11.214], [0.469, 8.119, 11.989], [-2.644, 5.33, 12.33], [0.685, 10.696, 12.291], [-2.225, 7.875, 12.341], [4.0, 7.216, 12.736], [0.918, 4.551, 12.876], [1.375, 13.068, 13.09], [-1.665, 10.354, 13.323], [-1.354, 4.06, 14.01], [1.649, 6.84, 13.93], [1.865, 9.441, 14.375], [-1.041, 6.829, 14.381], [-2.848, 8.617, 14.781], [0.222, 11.324, 14.837], [0.084, 2.411, 15.313], [3.165, 5.145, 15.301], [3.511, 7.75, 15.552], [0.482, 5.083, 15.572], [-4.078, 6.936, 16.35], [-0.989, 9.586, 16.406], [-1.989, 4.772, 16.594], [1.086, 7.412, 16.644], [1.196, 1.277, 17.429], [4.253, 3.942, 17.444], [4.638, 6.563, 17.668], [1.565, 3.892, 17.662], [-0.152, 5.706, 18.184], [2.936, 8.394, 18.162], [-1.876, 7.522, 18.732], [1.196, 10.202, 18.736], [1.582, 12.825, 18.998], [-1.506, 10.152, 19.064], [-1.352, 3.98, 19.705], [1.709, 6.688, 19.708], [0.683, 1.804, 20.09], [3.78, 4.491, 20.077], [-0.754, 6.36, 20.798], [2.348, 9.048, 20.745], [-3.476, 6.326, 21.073], [-0.378, 8.958, 21.145], [2.55, 2.77, 21.675], [5.603, 5.427, 21.719]]}}], "notes_on_the_results": {"notes": ["the search could add or remove atoms at the chemical potentials given, as if from a reservoir, and the interface energy includes what that gained; had the two crystals been their only source, with pure elements left over, the same cells would give 2.15 J/m², or less if those elements reacted in turn"]}, "run_times": ["structure search with the learned potential PET-MAD, 3 runs (180 to 215 atoms): 759 to 1,597 s each on 16 vCPUs (AMD EPYC, Intel Xeon).", "r²SCAN relaxation in our DFT code, 2 runs (185 to 215 atoms): 653 to 735 s each on 16 vCPUs (Intel Xeon).", "r²SCAN single point in our DFT code (185 atoms): 1,098 s on 16 vCPUs (Intel Xeon).", "r²SCAN single point in our DFT code (215 atoms): 344 s on 16 vCPUs (Intel Xeon)."]}